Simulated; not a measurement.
{"formula": "La3CTe", "space_group": "Pnma", "property": "plasma frequency and Fermi velocity", "method": {"name": "r²SCAN+rVV10", "program": "The DFT code and BoltzTraP2 26.3.1", "known_error": "In our tests on 28 metals, its plasma frequencies missed the measured ones by 13% in the median and were mostly too high, most of all in the magnets Fe and FeSn, at 1.7 and 2.6 times the measured."}, "notes": ["BoltzTraP2 interpolated the bands from 1224 irreducible k-points. The sums over the Fermi surface are at 300 K, without spin–orbit coupling. The plasma frequency is Drude's, unscreened. All electrons are taken to have one mean free path λ, which isn't calculated. Correlations that make electrons heavier are left out.", "These are the figures of the magnetic order that is given, and can change much with that order.", "The remaining notes are on the crystal's structure and ground state.", "r²SCAN+rVV10 can give a metal moments that are too large, or that the real one lacks, and can choose the wrong order."], "values": {"plasma_frequency_eV": 1.28, "rms_fermi_velocity_1e5_m_per_s": 2.07, "resistivity_times_mean_free_path_1e-16_ohm_m2": 68.6, "lowest_plasma_frequency_eV": 0.92, "highest_plasma_frequency_eV": 1.44, "resistivity_times_mean_free_path_along_best_axis_1e-16_ohm_m2": 54.4, "resistivity_times_mean_free_path_along_worst_axis_1e-16_ohm_m2": 106, "spin_polarisation_of_current_percent": 93}, "structure": {"cell": {"a": 8.932, "b": 4.102, "c": 15.114}, "sites": [["La", "4c", 0.025, 0.25, 0.1004], ["La", "4c", 0.1803, 0.25, 0.5049], ["La", "4c", 0.2877, 0.25, 0.7977], ["C", "4c", 0.1645, 0.25, 0.9438], ["Te", "4c", 0.4212, 0.25, 0.1738]], "relaxed_in": "r²SCAN+rVV10", "starting_structure": "a calculated one from the Alexandria database"}, "ground_state": {"method": "r²SCAN+rVV10", "program": "dft", "energy_above_hull_meV_per_atom": 0, "magnetic_order": "ferromagnetic", "kind_of_order_is_decided_in_this_method": false}, "notes_on_the_results": {"notes": ["The plasma frequency is 1.44 eV along b, 1.40 along a and 0.92 along c, with a root mean square of 1.28.", "The resistivity times λ is 54.4 × 10⁻¹⁶ Ω m² along b, 62.7 along a and 106 along c, with a harmonic mean of 68.6.", "The mean plasma frequency is 1.25 eV for the majority spin and 0.24 eV for the minority spin, which add in squares. In these sums the two spins have 0.39 and 0.02 states per eV and atom, with root-mean-square velocities of 2.07 and 1.98 × 10⁵ m/s. With one relaxation time, the current's spin polarisation is 93%, in favour of the majority spin."]}, "run_times": {"this_property": ["r²SCAN+rVV10 single point with band energies, 11 runs (20 atoms, 180 k-points, spin-polarised): from 71 s (bands at 40 k-points) to 3.2 min (bands at 408 k-points) on 16 vCPUs, summing to 28 min.", "BoltzTraP2, band interpolation and Boltzmann transport, 5 runs (20 atoms): from 3 s (19 bands, 40 irreducible k-points) to 12 s (21 bands, 1,224 irreducible k-points) on 4 vCPUs (Intel Xeon), summing to 25 s.", "Together these used 7.5 vCPU-hours."]}}